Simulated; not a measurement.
{"formula": "InAl3N4", "space_group": "Cm", "property": "effective masses", "method": {"name": "r²SCAN without spin–orbit coupling or phonons, as the bare bands' conductivity masses, averaged over each edge's carriers at 300 K", "program": "The DFT code and BoltzTraP2 26.3.1", "known_error": "In our tests against HSE06 with spin–orbit coupling, r²SCAN's mean masses were 8% off for the electrons of 12 semiconductors and 13% off for the holes of nine, which were mostly too light."}, "notes": ["A carrier's mass is the harmonic mean over directions.", "The distance to the next band is the least at one k-point, among the states within 0.1 eV of the edge.", "The remaining notes are on the crystal's structure and ground state.", "The gap in r²SCAN is typically 20 to 30% too narrow, by our tests."], "values": {"electron_mass_mₑ": 0.27, "electron_masses_by_direction_mₑ": {"at 20° from the normal to the bc plane": 0.25, "at 20° from c": 0.27, "along b": 0.28}, "electron_density_of_states_mass_mₑ": 0.26, "effective_density_of_conduction_states_at_300_K_per_cm3": 3.3e+18, "conduction_bottom_at": "Γ", "distance_to_the_next_conduction_band_eV": 2.06, "hole_mass_mₑ": 1.5, "hole_masses_by_direction_mₑ": {"along b": 0.6, "along c": 2.9, "normal to the bc plane": 48}, "hole_density_of_states_mass_mₑ": 3.6, "effective_density_of_valence_states_at_300_K_per_cm3": 1.7e+20, "valence_top_at": "Γ", "distance_to_the_next_valence_band_eV": 0.16}, "structure": {"cell": {"a": 11.774, "b": 3.202, "c": 5.575, "beta": 117.84}, "sites": [["In", "2a", 0, 0, 0], ["Al", "2a", 0.2443, 0, 0.5813], ["Al", "2a", 0.4968, 0, 0.5036], ["Al", "2a", 0.7546, 0, 0.0932], ["N", "2a", 0.2037, 0, 0.2049], ["N", "2a", 0.4232, 0, 0.734], ["N", "2a", 0.6861, 0, 0.6944], ["N", "2a", 0.9375, 0, 0.2983]], "relaxed_in": "r²SCAN", "starting_structure": "an ordered model of a disordered alloy, made by putting other elements into a structure from the Materials Project or the Crystallography Open Database and relaxing it with the learned potential PET-OMat"}, "ground_state": {"method": "r²SCAN", "program": "dft", "energy_above_hull_meV_per_atom": 85, "magnetic_order": "none"}, "run_times": {"this_property": ["r²SCAN single point with band energies, 3 runs (8 atoms, 96 k-points): from 13 s (bands at 152 k-points) to 14 s (bands at 292 k-points) on 4 vCPUs (AMD EPYC), summing to 40 s.", "r²SCAN single point with band energies, 2 runs (8 atoms, 96 k-points, bands at 320 k-points): 6 to 8 s each on 16 vCPUs (AMD EPYC).", "BoltzTraP2, band interpolation and Boltzmann transport (8 atoms, 4 bands, 666 irreducible k-points): 9 s on 4 vCPUs (Intel Xeon).", "Together these used 7.0 vCPU-minutes."]}}